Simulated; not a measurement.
{"formula": "Cu6Sn5", "space_group": "C2/c", "property": "vacancy", "of": {"defect": "Sn vacancy", "site": ["Sn", "4e", 0, 0.801, 0.25], "ends_as": "Cu on Sn's site, 4.7 Å from a vacancy of Cu", "charge": 0}, "method": {"name": "r²SCAN supercell, relaxed in a fixed cell", "program": "dft", "known_error": "In 25 pure metals the vacancy's energy was 0.3 eV from the measured one on average and up to 1.1 eV off; no alloy or metallic compound was checked, and of magnetic compounds only two oxides, whose O vacancies were 0.3 and 0.9 eV too high."}, "notes": ["Those differ slightly, which adds to the error of any difference between the runs, and can by itself fail a check.", "It is in a supercell of 66 atoms that repeats every 9.8 Å.", "An element's sites are numbered in the order in which the structure lists them.", "The values leave out spin–orbit coupling.", "The remaining notes are on the crystal's structure and ground state.", "r²SCAN puts grey tin, the reference for Sn, about 0.1 eV per atom too far below white tin, the metal (against the real difference in Mehl et al., arXiv:2010.07168). So a metal's formation energy can be about 0.1 eV too high for each Sn atom, as our fit to measured intermetallics also finds, with a wide scatter. That changes its energy above the hull only where elemental Sn is a competing phase."], "caution": "Some of these results are doubtful; see the notes after them.", "values": {"formation_energy_with_its_atom_put_in_its_element_eV": 0.52, "the_same_with_no_atom_moved_eV": 1.2, "element_as": "grey Sn (space group Fd-3m)", "change_of_net_moment_muB": 0.0}, "structure": {"cell": {"a": 10.985, "b": 7.276, "c": 9.831, "beta": 98.58}, "sites": [["Cu", "4a", 0, 0, 0], ["Cu", "4e", 0, 0.1613, 0.25], ["Cu", "8f", 0.1013, 0.4749, 0.2034], ["Cu", "8f", 0.1938, 0.0047, 0.8914], ["Sn", "4e", 0, 0.801, 0.25], ["Sn", "8f", 0.1081, 0.3373, 0.4706], ["Sn", "8f", 0.2137, 0.1556, 0.1429]], "relaxed_in": "r²SCAN", "starting_structure": "a measured one from the Crystallography Open Database"}, "ground_state": {"method": "r²SCAN", "program": "dft", "energy_above_hull_meV_per_atom": 19, "magnetic_order": "none"}, "notes_on_the_results": {"notes": ["Of the sites that DFT relaxed, the cheapest is Sn1.", "Relaxing moves the nearest atoms: 7 Cu by 0.07 Å inwards on average. One Cu atom moves into the empty site and leaves its own, so the defect is an antisite, 4.7 Å from a vacancy of Cu. The distances that shorten by 0.4 Å or more, to under 3.6 Å, are 1 Cu–Cu from 7.28 to 2.51 Å, 2 Cu–Cu from 6.51 to 2.69 Å, 2 Cu–Cu from 6.58 to 2.80 Å and 4 Cu–Sn from 4.81 to 3.24 Å.", "A learned potential (PET-OMat) gave DFT its first guesses, and found no other low minimum by pushing the atoms around this vacancy. The potential also relaxed nearby atoms of other elements into the empty site. Only its lowest result was a further starting structure for DFT, with one Cu moved in from 4.7 Å away, though the nearest Cu lies at 2.6 Å. That led to the lowest form. A form with the site still empty could persist behind a barrier, which wasn't calculated. Such a starting structure might lower another site too. Such a search can miss a still lower form. Also relaxed: Sn1 from its first guess, 0.49 eV higher (its largest move is Cu's 0.14 Å); Sn2, 0.58 eV higher (its largest move is Sn's 0.16 Å); Sn3, 0.72 eV higher (its largest move is Sn's 0.13 Å). Part of that comparison is only on the relaxation's coarser k-points.", "The crystal lies above a mixture that has elemental Sn, so Sn's chemical potential in it may be above the element's, which would raise the energy by as much."]}, "run_times": {"this_property": ["The learned potential PET-OMat, relaxations of a supercell with a vacancy (65 atoms, 3 defect positions): 59 s on 16 vCPUs (AMD EPYC).", "r²SCAN relaxation in a fixed cell, 3 runs (65 atoms, 16 k-points): from 6.2 min to 15 min (both of those: 5 steps) on 16 vCPUs, summing to 34 min.", "r²SCAN single point, 11 runs: from 78 s (22 atoms, 405 k-points) to 60 min (65 atoms, 135 k-points) on 16 vCPUs, summing to 2.3 h.", "r²SCAN single point (22 atoms, 48 k-points): 51 s on 4 vCPUs (AMD EPYC).", "r²SCAN relaxation in a fixed cell, 2 runs (16 k-points, 4 steps): 89 s (65 atoms) and 1.8 min (66 atoms) on 16 vCPUs (Intel Xeon).", "r²SCAN single point, 2 runs (65 atoms, 16 k-points, spin-polarised): 6.2 to 7.1 min each on 4 vCPUs (Intel Xeon).", "r²SCAN single point (65 atoms, 135 k-points): 12 min on 16 vCPUs (Intel Xeon).", "Together these used 51 vCPU-hours.", "Its runs, timed or not, include those on the perfect crystal, but not any shared ones behind its element's energy.", "Besides those, the learned potential PET-OMat, relaxations with an atom of another element moved into the empty site: 9 min on 16 vCPUs (AMD EPYC), for 64 vacancies at once."]}}